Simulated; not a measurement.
{"material": "CuSn with Co on 4 of 10 Cu sites", "family": "alloyed compounds of solder joints and wire bonds", "design": {"compound": "CuSn", "pad_additive": "Co", "pad_percent": 40, "solder_additive": "none", "solder_percent": 50}, "formula": "Cu3Co2Sn5", "started_from": "a structure of the plain compound from a list of calculated crystals, which a learned potential may have relaxed", "space_group_of_that_start": "P6_3/mmc", "method": "r²SCAN, at 0 K, with the cell and atoms relaxed and without spin–orbit coupling", "check_against_measurements": {"summary": "For plain compounds the change of volume passed its check against diffraction, where differences between two missed by 1.6 percentage points (root mean square, 106 crystals), or 2.1 for those of Fe and Co (19). So did an additive's effect on it in alloys without Fe or Co, missing by 0.8 in 10 series. The heat was compared with calorimetry on 52 crystals, and on 11 additions, whose effects it missed by 3.7 kJ for each mole of atoms, against a bar of 2.5, and the energy above rivals is unchecked.", "properties": {"change of volume": {"bar": "missed, with an error in an additive's effect of 1.01 percentage points in alloys with Fe or Co, the only ones that missed, against a bar of 1 and 1.7 for predicting no change", "least_change_taken_as_resolved": "2.2 percentage points"}, "heat of reaction": {"bar": "missed, with an error in a change of 11 kJ for each mole of atoms, against a bar of 8 and 27 for predicting no change", "least_change_taken_as_resolved": "11.1 kJ/mol of atoms"}}}, "warnings": "The compound is in the lowest of the ordered structures that were tried, which isn't always the one that is known, and it may form only when hot or under pressure. Most measured compounds of Cu, Ni, Fe and Co give out more heat than is calculated, so a positive heat needn't mean that one doesn't form. The rivals are the elements and a list of binary compounds, calculated in the same way, with no solid solutions or ternary compounds. Phonons aren't tested.", "volume_change_on_forming_from_the_solid_elements_percent": -7.39, "heat_of_formation_kJ_per_mole_of_atoms": -1.71, "energy_above_its_rivals_kJ_per_mole_of_atoms": 1.76, "rivals_lowest_mixture_by_shares_of_the_atoms": {"CoSn": 0.4, "CuSn": 0.6}, "largest_move_of_an_atom_on_relaxing_angstrom": 0.14, "largest_strain_of_the_cells_shape_percent": 0.8, "passes_the_test_of_stability": true, "test_of_stability": "On relaxing, no atom moves by over 0.6 Å and the cell's shape strains by at most 12%. The crystal also lies at most 5 kJ for each mole of atoms above its rivals, or, if the compound without additives already lies above its own rivals, at most 5 kJ more than that.", "volume_cubic_angstrom_per_atom": 17.91, "density_g_per_cm3": 8.363, "structure_before_relaxing": {"cell_angstrom": [[6.4187, 0.0, 0.0], [-0.0, 7.0646, 0.0], [-0.0608, -3.5323, 7.8734]], "symbols": ["Co", "Co", "Sn", "Sn", "Co", "Cu", "Sn", "Sn", "Cu", "Cu", "Sn", "Sn", "Cu", "Cu", "Sn", "Sn", "Co", "Cu", "Sn", "Sn"], "fractional_positions": [[0.2, 0.4, 0.8], [0.5, 0.5, 0.0], [0.55, 0.51667, 0.7], [0.85, 0.28333, 0.9], [0.4, 0.8, 0.6], [0.7, 0.9, 0.8], [0.75, 0.91667, 0.5], [0.05, 0.68333, 0.7], [0.0, 0.0, 0.0], [0.3, 0.1, 0.2], [0.35, 0.11667, 0.9], [0.65, 0.88333, 0.1], [0.6, 0.2, 0.4], [0.9, 0.3, 0.6], [0.95, 0.31667, 0.3], [0.25, 0.08333, 0.5], [0.8, 0.6, 0.2], [0.1, 0.7, 0.4], [0.15, 0.71667, 0.1], [0.45, 0.48333, 0.3]]}, "structure_after_relaxing": {"cell_angstrom": [[6.4475, -0.0051, 0.0317], [-0.0056, 7.035, 0.0073], [-0.0194, -3.5093, 7.8934]], "symbols": ["Co", "Co", "Sn", "Sn", "Co", "Cu", "Sn", "Sn", "Cu", "Cu", "Sn", "Sn", "Cu", "Cu", "Sn", "Sn", "Co", "Cu", "Sn", "Sn"], "fractional_positions": [[0.20973, 0.39921, 0.80687], [0.49804, 0.49505, -0.00143], [0.54023, 0.52245, 0.70244], [0.85553, 0.29642, 0.90353], [0.40125, 0.79727, 0.60025], [0.71022, 0.89883, 0.79767], [0.73522, 0.90516, 0.49256], [0.07029, 0.67777, 0.70204], [-6e-05, -0.00013, 0.00037], [0.29551, 0.10224, 0.20335], [0.35542, 0.11016, 0.89038], [0.64566, 0.87561, 0.09911], [0.60117, 0.20282, 0.3987], [0.90305, 0.29769, 0.59669], [0.94388, 0.32612, 0.29434], [0.25849, 0.08398, 0.51359], [0.78968, 0.6001, 0.19488], [0.09266, 0.70677, 0.40319], [0.14491, 0.7057, 0.09683], [0.44913, 0.49678, 0.30464]]}, "additives_sites": "One ordered arrangement, the lowest that the learned potential PET-MAD found on relaxing candidates. It also gave the starting volume.", "moments_from_a_parallel_start_bohr_magnetons": [1.1, 1.53, -0.01, -0.02, 0.32, 0.01, -0.01, -0.01, -0.0, 0.01, -0.01, -0.01, 0.0, 0.0, -0.01, -0.01, 1.06, 0.0, -0.02, -0.02], "unused_percentage": "Where the design's additive is \"none\", nothing is added, and the percentage beside it has no effect.", "run_times": ["search of arrangements with the learned potential PET-MAD (20 atoms): 76 s on 16 vCPUs (AMD EPYC).", "r²SCAN relaxation of the cell (20 atoms): 2,896 s on 16 vCPUs (Intel Xeon).", "r²SCAN relaxation of the cell (20 atoms): 1,655 s on 60 vCPUs (Intel Xeon)."]}